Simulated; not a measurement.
{"formula": "SiB6", "space_group": "Pm-3m", "property": "relaxed structure and ground state", "method": {"name": "vdW-DF2", "program": "VASP 6.6.1", "in_general": "The crystal is relaxed with density functional theory in VASP, a plane-wave PAW code, using vdW-DF2, a nonlocal van der Waals functional, with spin. DFT starts from a learned potential's guess (PET-MAD or PET-OMat) where that lies near the starting structure, and from the starting structure too where the guess goes far. A few collinear magnetic orders are tried wherever a moment survives, and the relaxation keeps the starting symmetry unless such an order lowers it. All this is at 0 K, for perfectly ordered crystals, without zero-point energy, spin–orbit coupling or a Hubbard U. VASP gives the energies, forces and stresses, and our own optimiser moves the atoms and the cell, with the stress corrected for the finite cutoff."}, "caution": "Some of these results are doubtful; see the notes after them.", "structure": {"cell": {"a": 4.175}, "sites": [["Si", "1a", 0, 0, 0], ["B", "6f", 0.2006, 0.5, 0.5]], "relaxed_in": "vdW-DF2", "starting_structure": "a calculated one from the Materials Project", "before_relaxation": {"space_group": "Pm-3m", "cell": {"a": 4.134}, "sites": [["Si", "1a", 0, 0, 0], ["B", "6f", 0.2, 0.5, 0.5]]}}, "values": {"volume_Å3_per_atom": 10.4, "density_g_per_cm3": 2.12, "formation_energy_eV_per_atom": 0.374, "band_gap_eV": 0.0, "magnetic_order": "none"}, "notes_on_the_results": {"notes": ["Relaxed SiB₆: space group Pm-3m, 7 atoms in the primitive cell, 10.40 Å³ per atom, 2.12 g/cm³", "Neighbours: Si has 24 B at 3.07 Å. B has 5 B (1 at 1.67 and 4 at 1.77 Å).", "Formation energy: 0.374 eV per atom, from Si (space group Fd-3m) and α-rhombohedral B (space group R-3m).", "Magnetism: no moments survive from a start with parallel spins.", "Band gap (vdW-DF2): none, or under 0.05 eV, as the valence and conduction bands touch or nearly do. The density of states at the Fermi level, averaged over about 0.1 eV, is 0.02 per eV per atom."], "on_the_method": {"caveats": ["This cubic structure comes from an early report, and calculations find it mechanically unstable. Real SiB₆ is a far larger, disordered orthorhombic crystal."]}}, "run_times": {"this_calculation": ["The learned potential PET-MAD, first guess at the structure, which DFT may not use (7 atoms): 17 s on 4 vCPUs (AMD EPYC).", "VASP, vdW-DF2 single point (7 atoms, 54 k-points, spin-polarised, light settings): 11 s on 16 vCPUs (AMD EPYC).", "The learned potential PET-OMat, finite-difference Hessian to precondition DFT's relaxation, 3 runs (7 atoms): 9 to 13 s each on 4 vCPUs (AMD EPYC), summing to 32 s.", "VASP, vdW-DF2 relaxation, 3 runs (7 atoms): from 28 s (256 k-points, 3 steps) to 43 s (686 k-points, 3 steps) on 16 vCPUs, summing to 1.8 min.", "VASP, vdW-DF2 single point with band energies (7 atoms, 686 k-points, bands at 295 k-points): 47 s on 16 vCPUs (AMD EPYC).", "Together these used 47 vCPU-minutes."]}}